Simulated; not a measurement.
{"material": "amorphous Si₅₆La₃₀Ti₁₄ oxide", "nominal_atomic_percent": {"La": 10.53, "O": 64.91, "Si": 19.65, "Ti": 4.91}, "how_its_cells_were_made": "The learned potential PET-MAD-S 1.6 cooled 6 melts of about 98 atoms (starting temperature 3700 to 4400 K) at 81 to 97 K/ps, with its pressure corrected to DFT's, to 45% of their starting temperature, and then to 300 K in a few ps. VASP, in r²SCAN+rVV10 without spin, then relaxed each glass's atoms and volume at 0 K. Springs kept the hot anions from pairing. So fast a quench leaves more disorder than a real glass has, and the composition may really crystallise or unmix.", "cell": "Number 6 of 6. One cell's values scatter about the glass's.", "atoms_in_the_cell": {"La": 10, "O": 63, "Si": 19, "Ti": 5}, "structure": {"method": "A learned potential's quench, last relaxed in r²SCAN+rVV10 by our DFT code.", "cubic_cell_side_angstrom": 11.065, "positions_angstrom": {"La": [[4.87, 8.22, 1.62], [1.49, 5.65, 3.62], [6.88, 4.96, 0.78], [9.32, 3.75, 3.49], [8.98, 0.67, 8.43], [0.57, 2.42, 0.89], [1.9, 0.46, 8.79], [7.38, 10.56, 4.59], [5.94, 0.36, 10.56], [3.15, 4.46, 6.98]], "O": [[7.1, 1.39, 1.66], [5.61, 9.01, 3.87], [3.67, 1.64, 10.05], [8.22, 7.37, 4.91], [3.62, 7.24, 3.55], [7.63, 7.59, 7.46], [6.55, 4.58, 7.78], [2.11, 0.68, 5.17], [11.0, 2.59, 9.52], [5.4, 6.05, 5.76], [11.02, 9.41, 1.02], [1.79, 2.61, 7.75], [0.55, 7.56, 2.94], [4.11, 4.38, 3.42], [1.75, 0.32, 0.21], [0.15, 2.16, 4.52], [2.78, 4.08, 1.14], [6.94, 7.25, 0.57], [5.49, 8.53, 8.5], [8.56, 5.77, 2.59], [0.11, 7.78, 9.96], [6.66, 3.55, 3.02], [10.89, 0.36, 6.49], [2.33, 2.3, 2.95], [5.96, 1.09, 3.99], [10.7, 5.1, 5.13], [2.35, 9.07, 10.17], [3.69, 10.49, 7.92], [5.38, 3.38, 5.78], [10.67, 7.21, 6.8], [10.21, 2.7, 7.02], [9.03, 5.3, 7.21], [2.23, 7.33, 8.27], [3.85, 8.28, 6.38], [8.82, 1.46, 5.07], [4.2, 10.22, 0.46], [8.3, 1.17, 10.55], [2.27, 3.51, 5.19], [0.83, 10.22, 3.38], [9.79, 1.42, 1.81], [6.24, 6.54, 3.37], [10.1, 9.42, 5.02], [7.11, 1.89, 7.52], [8.2, 8.39, 2.53], [5.79, 3.18, 10.52], [2.37, 9.07, 1.7], [0.21, 4.1, 2.39], [4.69, 2.87, 8.08], [10.69, 10.35, 9.53], [3.5, 4.38, 9.73], [0.48, 4.81, 7.73], [7.55, 4.77, 5.13], [7.26, 10.21, 9.01], [8.64, 3.46, 0.9], [6.72, 9.77, 0.97], [5.99, 9.76, 6.54], [2.17, 6.38, 5.87], [8.41, 9.77, 6.9], [1.47, 9.09, 6.31], [4.58, 5.93, 0.65], [4.69, 2.26, 1.91], [2.18, 6.38, 10.75], [8.93, 8.76, 10.86]], "Si": [[7.02, 9.11, 7.82], [10.47, 9.15, 10.58], [6.08, 2.05, 2.75], [2.62, 10.07, 0.42], [4.44, 2.99, 9.7], [1.7, 7.62, 9.79], [0.32, 3.2, 8.08], [2.27, 7.75, 6.69], [3.54, 3.28, 2.4], [4.64, 9.35, 7.4], [6.11, 3.07, 7.25], [8.51, 1.85, 0.92], [7.86, 6.99, 3.35], [10.24, 1.66, 5.74], [7.79, 8.58, 0.91], [3.3, 5.25, 0.04], [1.81, 2.13, 4.53], [10.52, 5.59, 6.65], [0.83, 8.99, 2.32]], "Ti": [[5.83, 4.66, 4.49], [0.78, 10.33, 5.19], [9.33, 8.29, 6.12], [4.88, 7.6, 4.67], [7.37, 5.8, 6.73]]}}, "density": {"method": "The volume that VASP's r²SCAN+rVV10 gave after the learned potential's quench.", "known_error": "It was 4% from the measured density (root mean square) in 45 oxide glasses and dense films.", "g_per_cm3": 3.89}, "thermal_conductivity": {"method": "Calculated by the harmonic theory of Allen and Feldman, in r²SCAN+rVV10 without spin, by our plane-wave PAW DFT code. That relaxed the cell's atoms again at its volume, to 0.003 eV/Å, and found its force constants by perturbation theory, at 500 eV and Γ. They were interpolated to 4×4×4 wavevectors, with the long-ranged forces of the Born charges. A mode's diffusivity sums its couplings to the others by the heat flux, and we gave that sum's delta function a Gaussian's standard deviation of 1.3 meV, which is four spacings of the lower half of the modes. The modes have Bose–Einstein statistics, and the structure is frozen at every temperature. Anharmonicity, the long free paths of sound waves, any electrons' heat and a film's interfaces are left out.", "known_error": "It usually reads low, and it failed its check on films. For about 55 bulk oxide glasses at room temperature, it gave a median 0.8 of the measured value, and 0.65 to 1.1 for eight in ten. About a quarter of those were measured as diffusivities, which we multiplied by our own heat capacities. For 19 oxide and nitride films the median was 0.8 too, but that range was 0.5 to 1.6, and it predicted the changes between one laboratory's films no better than assuming none. In–Zn and In–Ga–Zn oxides read 0.45 to 0.75, and no oxide of Hf or Zr could be checked. Other temperatures are nearly unchecked, and the cold values can be much lower still, as Si₃N₄'s was at 100 K.", "at_300_k_w_per_m_k": 0.65, "along_x_y_and_z_at_300_k_w_per_m_k": [0.696, 0.636, 0.617], "by_temperature_w_per_m_k": {"100 K": 0.345, "150 K": 0.462, "200 K": 0.544, "250 K": 0.604, "300 K": 0.65, "400 K": 0.712, "500 K": 0.751, "600 K": 0.777}}, "dielectric_response": {"method": "Perturbation theory in r²SCAN+rVV10 by our DFT code, on a shifted 2×2×2 mesh, with the ions' part from the harmonic modes at Γ. One soft mode can dominate that part in a cell.", "known_error": "These weren't themselves checked against measurements. In 356 oxide cells both constants were a median 2% above those of a method in VASP, whose static constant erred by about 25% against measured oxides. That one was 1.6 to 1.8 times too high for five of nine films with much La or Zr, and only 0.4 to 0.6 of the four highest measured constants, those of Nb₂O₅, SrTa₂O₆, LaLuO₃ and a bismuth borate.", "electronic_dielectric_constant": 3.15, "static_dielectric_constant": 11.0, "mean_born_charges_e": {"La": 4.06, "O": -1.98, "Si": 3.37, "Ti": 4.06}}, "run_times": ["r²SCAN+rVV10 relaxation, perturbation theory with a field and Allen–Feldman sums in our DFT code (97 atoms): 503 s on 16 vCPUs (AMD EPYC)."]}